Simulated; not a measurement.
{"formula": "Mg3ZnO4", "space_group": "Cm", "property": "Pockels effect", "method": {"name": "r²SCAN perturbation theory for χ⁽²⁾, the Raman tensors, the Born charges and the vibrations at Γ, in a clamped cell at 0 K and at low optical frequency", "program": "The DFT code, with our own scripts for combining those by Veithen, Gonze and Ghosez's formula", "known_error": "In our tests on ten bulk crystals with gaps over 1.5 eV in r²SCAN, a main entry was typically 16% from the measured one and 0.6 to 1.3 times it, but three or four times off against films of AlN and GaN, and other entries were rougher."}, "notes": ["r is in Voigt's notation, with x along a, y along b and z normal to both. Symmetry gives the entries that aren't listed, and all change sign in the inverted crystal.", "Each largest value is over all polarisations of the light and directions of the field. The field's sense, which isn't given, is the one that makes r positive, and its parts' signs follow that.", "A field E changes the refractive index n by −n³rE/2.", "A direction in square brackets is a lattice vector's.", "The electrons' and the ions' parts are given for the six largest entries only.", "r²SCAN can make the gap of an oxide of Zn far too narrow and the electrons' response too large, as in our tests it made ZnO's d₃₃ three times what Zu et al. (arXiv:2304.14532) measured.", "The remaining notes are on the crystal's structure and ground state.", "The gap in r²SCAN is typically 20 to 30% too narrow, by our tests."], "caution": "The crystal's structure or ground state is in some doubt; see the notes after the results.", "values": {"largest_r_pm_per_V": 3.38, "largest_n3r_pm_per_V": 18.7, "largest_n3r_over_the_permittivity_along_the_field_pm_per_V": 2.6, "of_the_largest_r": {"light_polarised": "along [101]", "field": "along [101]", "electrons_part_pm_per_V": 1.35, "ions_part_pm_per_V": 2.03, "clamped_permittivity_along_the_field": 7.2, "vibrations_that_give_most": [{"frequency_cm-1": 445, "part_pm_per_V": 0.86, "kinetic_energy": "64% on Mg and 36% on O"}, {"frequency_cm-1": 358, "part_pm_per_V": 0.71, "kinetic_energy": "46% on O, 29% on Mg and 26% on Zn"}, {"frequency_cm-1": 506, "part_pm_per_V": 0.25, "kinetic_energy": "64% on O and 35% on Mg"}]}, "r_pm_per_V": {"r51": -1.96, "r13": -1.84, "r11": -1.58, "r33": 1.08, "r62": 0.98, "r21": 0.96, "r53": -0.58, "r23": 0.46, "r31": -0.33, "r42": 0.31}, "electrons_parts_pm_per_V": {"r51": -0.78, "r13": -0.77, "r11": -0.62, "r33": 0.57, "r62": 0.51, "r21": 0.51}, "ions_parts_pm_per_V": {"r51": -1.19, "r13": -1.06, "r11": -0.96, "r33": 0.51, "r62": 0.48, "r21": 0.45}, "refractive_indices_for_light_polarised": {"at θ = 34° from z and φ = 180° from x": 1.747, "along b": 1.758, "at θ = 56° from z and φ = 0° from x": 1.77}}, "structure": {"cell": {"a": 11.656, "b": 3.274, "c": 5.655, "beta": 119}, "sites": [["Mg", "2a", 0, 0, 0], ["Mg", "2a", 0.2488, 0, 0.915], ["Mg", "2a", 0.498, 0, 0.5028], ["Zn", "2a", 0.7461, 0, 0.4172], ["O", "2a", 0.0554, 0, 0.723], ["O", "2a", 0.3032, 0, 0.3046], ["O", "2a", 0.5503, 0, 0.2197], ["O", "2a", 0.8053, 0, 0.8086]], "relaxed_in": "r²SCAN", "starting_structure": "an ordered model of a disordered alloy, made by putting other elements into a structure from the Materials Project or the Crystallography Open Database and relaxing it with the learned potential PET-OMat"}, "ground_state": {"method": "r²SCAN", "program": "dft", "energy_above_hull_meV_per_atom": 82, "magnetic_order": "none"}, "notes_on_the_results": {"notes": ["The electrons' response keeps r²SCAN's own gap, which is about 3.2 eV on its k-mesh, though a mesh can miss the band edges. The cell is clamped, as above its acoustic resonances, so the part that a piezoelectric strain adds is left out.", "The product n³r is largest for about the same light and field as r.", "The ratio of n³r to the clamped permittivity along the field is largest for about the same light and field as r.", "The remaining notes are on the crystal's structure and ground state.", "Another structure of this formula, one from the Materials Project in space group Pm-3m, lies 60 meV per atom below the crystal."]}, "run_times": {"this_property": ["r²SCAN DFPT Raman tensors and χ⁽²⁾ with their ground state (8 atoms, 75 k-points, 600-point k-mesh for the density and further k-points of its own for the field's response): 46 s on 16 vCPUs (AMD EPYC).", "r²SCAN DFPT Γ-point phonons, permittivity and Born charges with their ground state (8 atoms, 96 k-points, further k-points of its own for the field's response): 18 s on 16 vCPUs (Intel Xeon).", "Together these used 17 vCPU-minutes."]}}